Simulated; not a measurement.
{"formula": "TiFeCo2", "space_group": "P4/mmm", "property": "band gap", "method": {"name": "HSE06, without phonons or spin–orbit coupling", "program": "dft", "known_error": "In our tests HSE06 closed several narrow gaps, of up to 0.3 eV, and an optical one of 0.75 eV. A zero can also be false where the real crystal has a lower symmetry."}, "notes": ["The remaining notes are on the crystal's structure and ground state.", "r²SCAN puts the magnetic metals Cr, Fe and Co too low in energy beside many of their compounds, so one that has been made can seem unstable, most of all where that element is among its competing phases.", "r²SCAN can give a metal moments that are too large, or that the real one lacks, and can choose the wrong order."], "structure": {"cell": {"a": 2.925, "c": 5.797}, "sites": [["Ti", "1a", 0, 0, 0], ["Fe", "1b", 0, 0, 0.5], ["Co", "2h", 0.5, 0.5, 0.2627]], "relaxed_in": "r²SCAN", "starting_structure": "a calculated one from the Alexandria database"}, "values": {"band_gap_eV": 0.0}, "ground_state": {"method": "r²SCAN", "program": "dft", "energy_above_hull_meV_per_atom": 13, "band_gap_eV": 0.0, "magnetic_order": "ferromagnetic"}, "notes_on_the_results": {"notes": ["Neither spin has a gap at the Fermi level in HSE06.", "The remaining notes are on the crystal's structure and ground state.", "Another structure of this formula, one built by analogy with a form of TiMnCo₂, in space group Fm-3m, lies 6 meV per atom below the crystal."]}, "run_times": {"this_property": ["HSE06 single point with band energies (4 atoms, 405 k-points, bands at 12 k-points, spin-polarised): 17 s on 16 vCPUs (AMD EPYC).", "HSE06 single point (4 atoms, 405 k-points, spin-polarised): 15 s on 16 vCPUs (AMD EPYC).", "Together these used 8.5 vCPU-minutes."]}}